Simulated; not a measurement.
{"material": "A free film of monoclinic (P2₁/c) ZrO2 with (001) faces, 6 layers of cations thick, in a 2×1 cell, at its crystal's own lattice, bare, doped with 1 × (1 Ti for Zr) in the cell", "series": ["A free film of ZrO2, 6 layers of cations thick, with 4 in each, at its crystal's own lattice, doped with 1 × (1 Ti for Zr) in the cell. What changes is the phase and its face.", "A free film of a compound in the phase monoclinic (P2₁/c) with (001) faces, 6 layers of cations thick, in a 2×1 cell, at its crystal's own lattice, bare, doped with 1 × (1 Ti for the host's cation) in the cell. What changes is the compound.", "A free film of monoclinic (P2₁/c) ZrO2 with (001) faces, 6 layers of cations thick, in a 2×1 cell, at its crystal's own lattice, bare, doped with 1 × (a dopant's neutral group) in the cell. What changes is the dopant."], "method": "Plane-wave PAW DFT in VASP 6.6.1, with static nuclei and a 600 eV cutoff, on a neutral periodic film of Zr23TiO48 with 14 Å of vacuum and a dipole correction. It was cut from the crystal's r²SCAN+rVV10 structure (indexed on a cell of 5.130, 5.234 and 5.291 Å at 90.0°, 99.1° and 90.0°), with a face of 10.259 × 5.234 Å at 90.0°. Energies are on a 1×2 k-mesh that is shifted off Γ. Levels are on a 1×2 one with Γ, which can miss a band's edge, and so are HSE06's energies, as differences from r²SCAN+rVV10's. One-shot HSE06 is HSE06's energy and levels on r²SCAN+rVV10's orbitals, without self-consistency. There is no vibrational energy, substrate or electrode. The cell has 24 cation sites, 4 in each layer, so the dopants aren't dilute. At each depth the learned potential PET-MAD, with an electrostatic term of ours, searched their sites and surroundings, from the undoped film's r²SCAN+rVV10 structure. The dopants stay in the named layers of cations, or for an anion beside them, and anything that only balances their charge may lie about a layer further. The middle is only 2 layers under a face's, so it isn't the bulk. It is both central layers, which dopants may share, so the sign of the vacuum's step there can depend on which the search took. r²SCAN+rVV10 relaxed the lowest few, with every atom free and steps from PET-MAD, and the other functionals' values are single points on the lowest that keeps the phase, or failing that the lowest. For the solution energy the undoped film takes up 1 cation of rutile TiO2 and gives off 1 cation of monoclinic ZrO2. By our own mark, a doped film keeps its phase if the bonds of the half of its cations that lie furthest from the dopants are, as vectors, within 0.16 Å of the undoped film's on average.", "known_errors": ["r²SCAN+rVV10's segregation energies, against 4 estimated from annealed surfaces (Y in ZrO2 and Al2O3, Ca in MgO and Mg in Al2O3): 143% off on average (our mark is 50%), and 3 are too large in size; 4 of 4 have the right sign. This missed our marks. Their trends across dopants, and the solution energies, are unchecked.", "The crystals' ionisation energies in HSE06, one-shot or self-consistent, against 9 from photoemission on oxides and GaN: 7% off on average (our mark is 10%), and 3 are too large in size; the changes between them are 71% off (mark 50%), and 24 of 27 go the right way. This missed our marks.", "A search with twice the effort, from another seed, found a lower form, by over 0.05 eV a cell, in 3 of 35 of the dopants' depths that keep their phase. The largest gain was 1.05 eV a cell, or 70% of their mean solution energy.", "In PBEsol, Quantum ESPRESSO's energies for each area differ from VASP's by 1.1% on average, in 82 of our bare films.", "On average over the 319 of our bare ZrO2 films that had both, one-shot HSE06 differs from self-consistent HSE06 by 0.2% in the energy for each area, +0.05 eV (+0.6%) in the ionisation energy and +0.12 eV (+2.4%) in the gap.", "A dopant's own empty level may be further off. One-shot gaps are wider than self-consistent ones by 10% in TiO2, 32% in CeO2, and within 5% of them in our other compounds that had both.", "A doped film often has several nearly tied forms, and which is lowest can change the vacuum's step by 1 eV, or as much as its whole size."], "thickness_at_the_crystal's_density_nm": 1.57, "segregation_energy_eV_per_Ti": {"about": "The film's energy with the dopants there, over that with them in its middle.", "in the top layer": {"r²SCAN+rVV10": -0.855, "r²SCAN": -0.844, "PBEsol": -0.839, "LDA": -0.898, "one-shot HSE06": -0.887, "methods_agree_on_the_sign": "yes"}, "in the second layer": {"r²SCAN+rVV10": -0.22, "r²SCAN": -0.23, "PBEsol": -0.177, "LDA": -0.167, "one-shot HSE06": -0.27, "methods_agree_on_the_sign": "yes"}}, "about_the_edges": "Against the vacuum beside each face. The film's own edges are its last filled and first empty levels, wherever in the film they lie.", "the_undoped_film's_own_edges_eV": {"r²SCAN+rVV10": {"top": {"ionisation_energy": 8.11, "electron_affinity": 3.84}, "bottom": {"ionisation_energy": 8.11, "electron_affinity": 3.84}, "gap": 4.27}, "one-shot HSE06": {"top": {"ionisation_energy": 8.86, "electron_affinity": 3.36}, "bottom": {"ionisation_energy": 8.87, "electron_affinity": 3.37}, "gap": 5.5}}, "about_the_sites": "Coordinations are Hoppe's effective ones, with their weighted bond lengths, and charges are Bader's.", "with_the_dopants": {"in the top layer": {"search": "PET-MAD relaxed 183 starts, of which 0 left the phase, and r²SCAN+rVV10 relaxed 3. Of PET-MAD's starts, 9 came from the forms that like dopants or hosts take. The others ended +0.13 and +0.17 eV from this one.", "r²SCAN+rVV10_change_in_the_bonds_far_from_them_A": 0.0, "that_change_in_each_layer_from_the_top_A": [0.12, 0.05, 0.02, 0.01, 0.0, 0.0], "solution_energy_eV_per_Ti": {"r²SCAN+rVV10": -0.582, "r²SCAN": -0.59, "PBEsol": -0.583, "LDA": -0.56, "one-shot HSE06": -0.592, "methods_agree_on_the_sign": "yes"}, "change_from_the_undoped_film_in_the_top's_vacuum_over_the_bottom's_eV": {"r²SCAN+rVV10": -0.09, "r²SCAN": -0.09, "PBEsol": -0.09, "LDA": -0.09}, "the_film's_own_edges_eV": {"r²SCAN+rVV10": {"top": {"ionisation_energy": 8.02, "electron_affinity": 3.88}, "bottom": {"ionisation_energy": 8.11, "electron_affinity": 3.98}, "gap": 4.14}, "one-shot HSE06": {"top": {"ionisation_energy": 8.77, "electron_affinity": 3.25}, "bottom": {"ionisation_energy": 8.86, "electron_affinity": 3.34}, "gap": 5.53}}, "r²SCAN+rVV10_sites": [{"what": "Ti", "depth_under_the_top_layer_A": -0.03, "coordination": 4.2, "bond_A": 1.874, "bader_charge_e": 2.25}]}, "in the second layer": {"search": "PET-MAD relaxed 209 starts, of which 0 left the phase, and r²SCAN+rVV10 relaxed 3. Of PET-MAD's starts, 11 came from the forms that like dopants or hosts take. The others ended +0.11 and +0.21 eV from this one.", "r²SCAN+rVV10_change_in_the_bonds_far_from_them_A": 0.02, "that_change_in_each_layer_from_the_top_A": [0.22, 0.23, 0.06, 0.02, 0.01, 0.01], "solution_energy_eV_per_Ti": {"r²SCAN+rVV10": 0.052, "r²SCAN": 0.024, "PBEsol": 0.078, "LDA": 0.171, "one-shot HSE06": 0.025, "methods_agree_on_the_sign": "too close to tell"}, "change_from_the_undoped_film_in_the_top's_vacuum_over_the_bottom's_eV": {"r²SCAN+rVV10": 0.03, "r²SCAN": 0.03, "PBEsol": 0.02, "LDA": 0.02}, "the_film's_own_edges_eV": {"r²SCAN+rVV10": {"top": {"ionisation_energy": 8.1, "electron_affinity": 4.59}, "bottom": {"ionisation_energy": 8.07, "electron_affinity": 4.56}, "gap": 3.51}, "one-shot HSE06": {"top": {"ionisation_energy": 8.87, "electron_affinity": 3.66}, "bottom": {"ionisation_energy": 8.84, "electron_affinity": 3.63}, "gap": 5.21}}, "r²SCAN+rVV10_sites": [{"what": "Ti", "depth_under_the_top_layer_A": 2.96, "coordination": 5.3, "bond_A": 1.947, "bader_charge_e": 2.33}]}, "in the middle": {"search": "PET-MAD relaxed 187 starts, of which 0 left the phase, and r²SCAN+rVV10 relaxed 3. Of PET-MAD's starts, 13 came from the forms that like dopants or hosts take. The others ended +0.14 and +0.21 eV from this one.", "r²SCAN+rVV10_change_in_the_bonds_far_from_them_A": 0.03, "that_change_in_each_layer_from_the_top_A": [0.08, 0.13, 0.16, 0.04, 0.01, 0.01], "solution_energy_eV_per_Ti": {"r²SCAN+rVV10": 0.272, "r²SCAN": 0.254, "PBEsol": 0.256, "LDA": 0.338, "one-shot HSE06": 0.295, "methods_agree_on_the_sign": "yes"}, "change_from_the_undoped_film_in_the_top's_vacuum_over_the_bottom's_eV": {"r²SCAN+rVV10": 0.06, "r²SCAN": 0.06, "PBEsol": 0.04, "LDA": 0.04}, "the_film's_own_edges_eV": {"r²SCAN+rVV10": {"top": {"ionisation_energy": 8.17, "electron_affinity": 4.55}, "bottom": {"ionisation_energy": 8.11, "electron_affinity": 4.49}, "gap": 3.62}, "one-shot HSE06": {"top": {"ionisation_energy": 8.93, "electron_affinity": 3.64}, "bottom": {"ionisation_energy": 8.87, "electron_affinity": 3.59}, "gap": 5.28}}, "r²SCAN+rVV10_sites": [{"what": "Ti", "depth_under_the_top_layer_A": 5.46, "coordination": 5.0, "bond_A": 1.939, "bader_charge_e": 2.33}]}}, "r²SCAN+rVV10_structure_with_the_dopants_in_the_top_layer": {"cell_A": [[10.259, 0.0, 0.0], [0.0, 5.234, 0.0], [0.0, 0.0, 29.2]], "fractional_positions": {"O": "0.1950 0.1428 0.7610; 0.7015 0.7275 0.7605; 0.4851 0.2334 0.7577; 0.9127 0.1263 0.7566; 0.9368 0.6528 0.7095; 0.4436 0.7206 0.7067; 0.7205 0.2071 0.6918; 0.2181 0.3118 0.6806; 0.2236 0.8216 0.6745; 0.7097 0.7282 0.6712; 0.4780 0.2667 0.6660; 0.9806 0.2203 0.6657; 0.9811 0.7788 0.6141; 0.4785 0.7949 0.6132; 0.7762 0.2487 0.5990; 0.2800 0.2650 0.5944; 0.2405 0.7571 0.5855; 0.7434 0.7463 0.5845; 0.5440 0.2102 0.5716; 0.0379 0.2180 0.5706; 0.0167 0.7098 0.5229; 0.5170 0.7078 0.5227; 0.8188 0.2504 0.5078; 0.3207 0.2502 0.5055; 0.2815 0.7576 0.4966; 0.7827 0.7591 0.4944; 0.5846 0.2968 0.4793; 0.0855 0.3014 0.4790; 0.0572 0.7971 0.4311; 0.5649 0.7880 0.4303; 0.8592 0.2587 0.4178; 0.3618 0.2516 0.4164; 0.3222 0.7449 0.4080; 0.8242 0.7558 0.4033; 0.1231 0.2097 0.3888; 0.6216 0.2299 0.3877; 0.1236 0.7408 0.3368; 0.6220 0.7944 0.3329; 0.8901 0.2652 0.3308; 0.3775 0.1874 0.3271; 0.3818 0.6974 0.3227; 0.8776 0.7709 0.3122; 0.1600 0.2893 0.2952; 0.6533 0.3436 0.2935; 0.1045 0.7862 0.2457; 0.3929 0.8433 0.2405; 0.6723 0.8370 0.2395; 0.9013 0.2904 0.2390", "Zr": "0.0517 0.3295 0.7284; 0.5899 0.4746 0.7234; 0.3449 0.0675 0.7206; 0.3446 0.5612 0.6441; 0.8609 0.5234 0.6426; 0.6258 0.0382 0.6326; 0.1320 0.0486 0.6285; 0.8899 0.9577 0.5527; 0.3925 0.9661 0.5527; 0.6687 0.4608 0.5407; 0.1700 0.4636 0.5394; 0.4324 0.5457 0.4624; 0.9320 0.5450 0.4617; 0.2101 0.0419 0.4494; 0.7115 0.0500 0.4491; 0.4709 0.9609 0.3727; 0.9762 0.9635 0.3704; 0.2569 0.4465 0.3587; 0.7415 0.4861 0.3582; 0.2501 0.9358 0.2823; 0.0100 0.5194 0.2780; 0.7848 0.0729 0.2740; 0.5371 0.6559 0.2728", "Ti": "0.8081 0.9054 0.7255"}}, "run_times": ["a crystal's r²SCAN+rVV10 relaxation in VASP, with steps from PET-MAD, 10 runs (12 to 24 atoms): 274 to 1,537 s each on 16 vCPUs (AMD EPYC, Intel Xeon).", "a search of the faces with the learned potential PET-MAD, 4 runs (36 to 72 atoms): 185 to 308 s each on 16 vCPUs (AMD EPYC, Intel Xeon).", "a film's r²SCAN+rVV10 relaxation in VASP, with steps from PET-MAD, 13 runs (36 to 72 atoms): 556 to 1,255 s each on 16 vCPUs (AMD EPYC, Intel Xeon).", "a crystal's r²SCAN+rVV10 relaxation in VASP, with steps from PET-MAD, 3 runs (6 to 12 atoms): 218 to 446 s each on 8 vCPUs (AMD EPYC, Intel Xeon).", "a search of the dopants' sites with the learned potential PET-MAD, 6 runs (72 atoms): 126 to 235 s each on 32 vCPUs (AMD EPYC, Intel Xeon).", "a search of the dopants' sites with the learned potential PET-MAD, 9 runs (72 atoms): 60 to 87 s each on 8 vCPUs (AMD EPYC, Intel Xeon).", "a film's single points in VASP, in r²SCAN+rVV10, r²SCAN, PBEsol and the LDA, with Bader's charges by critic2, 4 runs (72 atoms): 1,791 to 2,505 s each on 16 vCPUs (AMD EPYC, Intel Xeon).", "a film's one-shot HSE06 single point in VASP, after one in r²SCAN+rVV10, 4 runs (72 atoms): 1,255 to 1,391 s each on 16 vCPUs (AMD EPYC, Intel Xeon).", "a crystal's single points in VASP, in r²SCAN+rVV10, r²SCAN, PBEsol and the LDA, with Bader's charges by critic2, 2 runs (6 to 24 atoms): 170 to 558 s each on 8 vCPUs (AMD EPYC).", "a crystal's one-shot HSE06 single point in VASP, after one in r²SCAN+rVV10 (24 atoms): 138 s on 16 vCPUs (AMD EPYC).", "a crystal's one-shot HSE06 single point in VASP, after one in r²SCAN+rVV10, 2 runs (6 to 12 atoms): 197 to 206 s each on 8 vCPUs (AMD EPYC).", "a crystal's single points in VASP, in r²SCAN+rVV10, r²SCAN, PBEsol and the LDA, with Bader's charges by critic2 (12 atoms): 179 s on 16 vCPUs (AMD EPYC)."]}